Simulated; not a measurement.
{"formula": "BaPd2Ga3", "space_group": "Cmcm", "property": "orbital make-up of the electronic states", "method": {"name": "r²SCAN, with Löwdin's projections of the states", "program": "our DFT code", "known_error": "In our tests on 61 crystals, our DFT code and VASP agreed within 0.05 eV on a centre and 1 point on a share nine times in ten, but another choice of orbitals often changes a share by 10 to 60% of itself, and typically moves a centre by 0.1 eV, or by 0.3 for an early metal's d and 0.7 for a metal's p."}, "notes": ["Our DFT code projects the states on free atoms' orbitals, made orthogonal by Löwdin's method, and our own script averages over energy, so counts and shares are approximate.", "A shell's centre is the mean energy of the middle 80% of its filled states, over all its element's atoms, and its marks are the means around their 10% and 90% points. Its count includes its share of the bonds, so a formally empty shell has one too.", "Energies are from the Fermi level, and states are counted down to −12 eV, or −17 for Ba 5p, Ga 4s and Ga 4p. A shell may have gaps between its marks, so its centre is a mean and needn't be a level. Weight in a distant band can pull a mark far out, and the centre too.", "Densities of states are of both spins, and are converged to about 5%, except beside narrow peaks and in dips. Those at the Fermi level are averaged over about 0.1 eV, so beside a steep edge they take in its tail.", "The rest of the states lies in shells that aren't named, such as most elements' outer s, or in no orbital, as between the atoms. Most metals' empty p shells aren't projected on, so their neighbours' counts and shares take in part of that weight.", "The empty d shell of Ba is projected on for the shares, and not for the counts.", "The d shell of Ba is wide enough to take in part of the neighbours' states, so its weight at the Fermi level can be too high.", "These states are calculated without spin–orbit coupling, which would split Ba 5p."], "structure": {"cell": {"a": 10.718, "b": 8.08, "c": 5.562}, "sites": [["Ba", "4c", 0, 0.1571, 0.25], ["Pd", "8e", 0.2994, 0, 0], ["Ga", "4c", 0, 0.5782, 0.25], ["Ga", "8g", 0.1921, 0.7783, 0.25]], "relaxed_in": "r²SCAN", "starting_structure": "a calculated one from the Alexandria database"}, "values": {"filled_shells": {"Ba 5p": {"electrons_per_atom": 5.9, "centre_eV": -13.76, "lower_mark_eV": -14.1, "upper_mark_eV": -12.7}, "Pd 4d": {"electrons_per_atom": 9.3, "centre_eV": -3.51, "lower_mark_eV": -5.2, "upper_mark_eV": -2.1}, "Ga 4s": {"electrons_per_atom": 1.2, "centre_eV": -6.59, "lower_mark_eV": -8.9, "upper_mark_eV": -1.9}, "Ga 4p": {"electrons_per_atom": 2.3, "centre_eV": -3.05, "lower_mark_eV": -7.8, "upper_mark_eV": -0.4}}, "states_at_the_fermi_level_per_eV_per_atom": 0.43, "mean_states_per_eV_per_atom_in_ranges_from_the_fermi_level": {"−1.5 to 0 eV": 0.45, "−0.3 to 0 eV": 0.47, "0 to 0.3 eV": 0.42, "0 to 1.5 eV": 0.35}, "shares_at_the_fermi_level_percent": {"Ga 4p": 51, "Pd 4d": 21, "Ba 5d": 19, "Ga 4s": 4, "the rest": 6}, "states_at_the_fermi_level_per_eV_per_atom_of_its_element": {"Ba 5d": 0.49, "Pd 4d": 0.27, "Ga 4s": 0.033, "Ga 4p": 0.44}}, "ground_state": {"method": "r²SCAN", "program": "our DFT code", "energy_above_hull_meV_per_atom": 0, "magnetic_order": "none"}, "notes_on_the_results": {"notes": ["Within 1.5 eV of the Fermi level the density of states, per eV and atom and averaged over about 0.1 eV, is highest (0.50) at −1.05 eV. Within 1.5 eV of the Fermi level it is lowest (0.26) at +0.85 eV."]}, "run_times": {"this_property": ["Our DFT code, r²SCAN single point with density of states, 2 runs (12 atoms, 252 k-points, 1,200-point k-mesh for the density of states): 36 to 37 s each on 16 vCPUs (AMD EPYC).", "Of these, the runs added for the analysis of the shells (methods run: r²SCAN) used 9.9 vCPU-minutes.", "Of these, the runs added for the analysis of the Fermi level (methods run: r²SCAN) used 9.6 vCPU-minutes.", "A calculation may also rest on runs that weren't added for it."]}}